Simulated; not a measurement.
{"formula": "VCoAl5", "space_group": "P4/mmm", "property": "optical response and colour of a metal", "method": {"name": "r²SCAN", "program": "dft", "known_error": "In our tests on 21 metals, its reflectance near 633 nm missed the measured one by 4 percentage points in the median, but by 19 to 28 in copper, TiN and AuAl₂, and in an earlier test by 38 in VN."}, "notes": ["The spectrum is that of independent particles, without local fields or spin–orbit coupling. The free electrons' damping isn't calculated, but taken as 0.1 eV. The transitions between bands are smeared by 0.1 eV, and their lifetimes, which would smooth peaks and dips, are left out.", "A reflectance is a flat surface's at normal incidence, and the colour is that of its mirror reflection in daylight. They and ε are means over polarisations. The film is free-standing and has that mean ε, and the sunlight is AM1.5G. The sphere is far smaller than the wavelength, and a value for a range is a mean over photon energy. The dip is the lowest clear local minimum from 390 to 750 nm, and its place is only rough.", "These are the figures of the magnetic order that is given, and can change much with that order. The plasma energy and colour can be far off if the moments are false.", "The lowest plasmon is taken as the first energy at which ε₁ rises through zero with an ε₂ under 2, or under 5 if that zero is sharp. The strongest peak of energy loss can lie far higher. Over 8 eV ε₁ often grazes zero, so the plasmon can be many eV wide, and another zero could have counted. Its energy hasn't been tested against measurement.", "The remaining notes are on the crystal's structure and ground state.", "r²SCAN puts the magnetic metals Cr, Fe and Co too low in energy beside many of their compounds, so one that has been made can seem unstable, most of all where that element is among its competing phases.", "r²SCAN can give a metal moments that are too large, or that the real one lacks, and can choose the wrong order."], "values": {"unscreened_plasma_energy_of_free_electrons_eV": 3.13, "least_unscreened_plasma_energy_over_polarisations_eV": 2.92, "polarisation_of_plasmon_and_onset": "none, as they are those of the mean ε", "lowest_plasmon_eV": 17.3, "interband_onset_eV": null, "reflectance_percent": {"450 nm": 45, "550 nm": 48, "633 nm": 53, "650 nm": 53}, "permittivity_at_633_nm": {"ε1": 1.9, "ε2": 20}, "dip_in_reflectance": {"wavelength_nm": 460, "reflectance_percent": 44}, "interband_ε2": {"0.5 eV": 30, "0.75 eV": 32, "1 eV": 31, "1.25 eV": 29, "1.5 eV": 29, "2 eV": 19, "3 eV": 18, "5 eV": 14}, "colour_CIELAB": {"L*": 75, "a*": 3, "b*": 4, "C*": 5}, "sunlight_absorbed_by_an_opaque_piece_percent": 47, "daylight_through_a_10_nm_film_percent": 26, "width_of_hyperbolic_range_eV": 0.0, "absorption_of_a_small_sphere_in_water_um2_per_um3": {"400 to 700 nm": 13, "700 to 1350 nm": 4.6}, "mean_interband_ε2_from_800_to_2500_nm": 30}, "structure": {"cell": {"a": 4.045, "c": 6.334}, "sites": [["V", "1a", 0, 0, 0], ["Co", "1b", 0, 0, 0.5], ["Al", "1c", 0.5, 0.5, 0], ["Al", "4i", 0, 0.5, 0.2932]], "relaxed_in": "r²SCAN", "starting_structure": "a calculated one from the Alexandria database"}, "ground_state": {"method": "r²SCAN", "program": "dft", "energy_above_hull_meV_per_atom": 65, "magnetic_order": "antiferromagnetic"}, "notes_on_the_results": {"notes": ["The free electrons' plasma energy is 3.13 eV (3.2 across c and 2.9 along c). The mean ε₁ first rises through zero at 0.56 eV, but with an ε₂ of 34 that is too damped to count as a plasmon. The lowest zero that is sharp, or has little loss, is the plasmon at 17.30 eV.", "The mean ε₂ of the transitions between bands is already over 1 at 0.3 eV, the lowest energy that is looked at, so no onset is given. A clear window, in which it stays under 1 just above the plasmon, is looked for only where the plasmon lies under 5 eV.", "At 633 nm, by axis, ε is −1.0 + 21i across c and 7.7 + 18i along c. Depending on the polarisation, it reflects 55% across c and 48% along c, a contrast of 8 points by the unrounded values.", "The absorption of a small sphere of it in water has no strong, clear peak between 0.5 and 5 eV, but rises to 37 μm² per μm³ by 5 eV. The sphere's plasmon needs ε₁ near −3.5 and a small ε₂.", "From 3.74 eV to 4.38 eV, ε₁ is negative for one polarisation and positive for another, and that is the widest of several such stretches. But to count as hyperbolic it has to be larger in size than ε₂ in both, and no such range is 0.05 eV wide. Within that stretch it comes nearest at 3.92 eV, where ε is −1.4 + 15i across c and 5.1 + 14i along c."]}, "run_times": {"this_property": ["r²SCAN single point with independent-particle optics (14 atoms, 432 k-points, 130 bands, k·p interpolation between the k-points, spin-polarised): 62 s on 16 vCPUs (AMD EPYC)."]}}